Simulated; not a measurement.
{"formula": "SrHg2O2Cl2", "space_group": "P2_1/c", "property": "point defect", "of": {"defect": "Pr on Hg's site", "site": ["Hg", "4e", 0.397, 0.6696, 0.3658]}, "method": {"name": "r²SCAN supercell at one k-point, searched from several starting structures in PBEsol, corrected for its size, and set against HSE06's band edges, with the 4f electrons of Pr held in the core, as many as Pr³⁺ has", "program": "VASP 6.6.1, with our DFT code for the band edges and the permittivity, and pydefect 0.10.1 for the correction", "known_error": "This sort of defect wasn't checked systematically, but donors' levels deeper than 0.1 eV were 0.4 eV from measured ones on average, and anion vacancies' 0.6 eV; any level at which the 4f shell of Pr gains or loses an electron is missing, and so is any charge that needs one; formation energies were 0.5 eV off for Schottky and Frenkel pairs, nearly all in halides, and a like calculation of neutral oxygen vacancies was 0.8 eV off."}, "notes": ["Charges from +1 to −1 were calculated, in a supercell of 56 atoms whose images lie 10.9 Å apart. There, at one mean-value k-point, away from Γ, VASP relaxed twelve defect structures with PBEsol, and then, with r²SCAN, the best at each charge that the defect held. A relaxation stops, often at its first step in the second functional, once it is predicted to gain under 4 meV more in the first or 8 meV in the second, and that gain is counted. One that runs out of steps may have up to 50 meV left. The size correction (after Kumagai and Oba) uses a static permittivity of 9.7 to 10.9 by axis. Of two sites it is on the one that is lowest at a charge of +1, by 0.57 eV in PBEsol. Its other charges were started only there, and on another site its levels may differ.", "The remaining notes are on the crystal's structure and ground state.", "The gap in r²SCAN is typically 20 to 30% too narrow, by our tests."], "caution": "Some of these results are doubtful; see the notes after them.", "structure": {"cell": {"a": 8.297, "b": 7.103, "c": 11.597, "beta": 122.32}, "sites": [["Sr", "4e", 0.1523, 0.1236, 0.3752], ["Hg", "4e", 0.233, 0.5629, 0.6051], ["Hg", "4e", 0.397, 0.6696, 0.3658], ["O", "4e", 0.1522, 0.6827, 0.7288], ["O", "4e", 0.3266, 0.0767, 0.9972], ["Cl", "4e", 0.0924, 0.1777, 0.6273], ["Cl", "4e", 0.4572, 0.6024, 0.1137]], "relaxed_in": "r²SCAN", "starting_structure": "a calculated one from the Materials Project"}, "values": {"host_band_gap_eV": 3.08, "stable_charges": [1, 0], "further_charges_may_be_stable": true, "transition_levels": [{"charges": "+1/0", "above_valence_band_eV": null, "below_conduction_band_eV": null}], "formation_energy_with_fermi_level_at_valence_band_top_eV": {"+1": -1.38, "0": null, "-1": 4.41}, "formation_energy_with_fermi_level_in_mid_gap_eV": 0.16, "growth_for_these_energies": {"chemical_potentials_from_elements_at_0_K_eV": {"Pr": -7.72, "Hg": 0.0}, "in_equilibrium_with": ["elemental Hg", "solid SrCl₂ from the Materials Project", "solid Sr₂HgO₂Cl₂ (structure by analogy)", "solid PrOCl from the Materials Project"]}, "unpaired_electrons_outside_4f_shells": {"+1": 0, "0": 1}}, "ground_state": {"method": "r²SCAN", "program": "our DFT code", "energy_above_hull_meV_per_atom": 0, "magnetic_order": "none"}, "notes_on_the_results": {"notes": ["Aligned by the mean electrostatic potential, HSE06's valence-band top lies 0.58 eV below r²SCAN's, and its conduction-band bottom 0.34 eV above r²SCAN's, whose gap is 2.16 eV with the supercell's settings. These values leave out spin–orbit coupling, which narrows the ground state's gap by 0.03 eV. Unless it is said below, a deep level stays put while those edges move, so its depth changes by that edge's shift.", "It isn't known whether the defect can turn negative.", "At a charge of +1, it has 3 O at 2.32 to 2.38 Å and 3 Cl at 2.96 to 3.02 Å, where Hg had 2 O at 2.08 Å and 1 Cl at 3.10 Å, and lies 0.3 Å off the site. At a charge of 0 the defect has the localised electron. 42% of its orbital is on one Hg, with 36% in all on three O nearby. The Hg's 2 bonds to O, of 2.08 to 2.14 Å, lengthen by between 0.28 and 0.53 Å. The angle between those two bonds closes from 165° to 151°.", "At a charge of −1 it or the atoms near it can rearrange, but the best such structure that was found misses being stable by 0.00 eV where it comes nearest: it has 3 O at 2.33 to 2.39 Å and 4 Cl at 2.87 to 3.12 Å, where Hg had 3 O at 2.07 to 2.58 Å and 2 Cl at 3.10 to 3.27 Å.", "By these energies the crystal can't form from Cl₂ and O₂ at 1000 K and 1 bar (−1.20 eV for Cl and −1.10 eV for O), so the growth that needs the least of those gases is taken, whether or not it is the best. The competing phases have Pr only as trivalent, so a real phase with another valence could raise the defect's least cost.", "The following capture's numbers are only for information, and aren't settled, since the energy of one of its two charges isn't. At a charge of 0 the defect can capture a hole from the valence-band top, which frees 2.71 eV. The atoms then move, by 6.0 amu^½ Å in mass-weighted distance, and give 1.16 eV to phonons, so the emission peaks at 1.55 eV. Of that relaxation, 0.24 eV is the correction for the cell's size, mostly for the ions' polarisation beyond it. The motion and its forces are only those within the cell. By the forces that set off that motion, the phonons' mean energy is 30 meV, and so the Huang–Rhys factor is 39. That makes the band 0.44 eV wide at half its height in the cold, and 0.61 eV at 300 K. The two states' parabolas cross 0.52 eV up, which is the classical barrier to capture without light. Any error in HSE06's gap passes into these energies.", "The 4f electrons of Pr are held in the core, so any band edge, level or trapping that they would bring is left out. At a charge of −1 the extra electrons spread widely from each of the search's usual starting structures that settled in PBEsol, whose conduction band lies too low. So four distorted starting structures were relaxed again at a k-point where that band lies 0.51 eV higher. The lowest structure that kept those electrons localised was relaxed in r²SCAN at the usual k-point, and kept them there too.", "At a charge of 0 the electron is loosely trapped. In our tests such ones came out up to 1.1 eV deeper than in HSE06, so that charge's energy and levels aren't settled.", "These numbers aren't settled, and are only for information. With the Fermi level at the valence-band top, the formation energy came out at 1.32 eV at a charge of 0. A localised carrier's energy is from an orbital of the distorted cell without it, and moves with its band edge from r²SCAN to HSE06. Counted from the valence-band top, the runs put the level (+1/0) at 2.71 eV.", "With the Fermi level less than 1.38 eV above the valence-band top its energy is below zero, so it would form until it had pushed the Fermi level back.", "Only the nearest neighbours are listed, so longer bonds may be left out. HSE06 often makes so wide a gap too narrow, by a few tenths of an eV or, in the widest, by over 2 eV, so levels may lie further from one edge or both than is given, and one just inside the true gap may be missed. The edges' error also passes into the formation energies of charged states, and of those with a shallow or localised carrier."]}, "run_times": {"this_property": ["Our DFT code, r²SCAN single point (28 atoms, 18 k-points): 21 s on 4 vCPUs (Intel Xeon).", "Our DFT code, HSE06 single point with band energies (28 atoms, 18 k-points, bands at 1 k-point): 3.6 min on 32 vCPUs (Intel Xeon).", "Our DFT code, r²SCAN single point with band energies (28 atoms, 36 k-points, bands at 4 k-points): 13 s on 16 vCPUs (AMD EPYC).", "Our DFT code, r²SCAN DFPT Γ-point phonons, permittivity and Born charges with their ground state (28 atoms, 36 k-points, further k-points of its own for the field's response): 4.4 min on 16 vCPUs (Intel Xeon).", "pydefect, finite-size charge corrections, 15 runs: 2 to 4 s each on 4 vCPUs (AMD EPYC), summing to 36 s.", "Its runs, timed or not, include those on the perfect crystal, and any on an element, but not those behind its hull of competing phases."]}}